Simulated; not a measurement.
{"formula": "BaAgSF", "space_group": "P4/nmm", "property": "point defect", "of": {"defect": "Pm on Ag's site"}, "method": {"name": "HSE06 supercell at one k-point, with the atoms held where r²SCAN left them after a search in PBEsol, and corrected for its size, with the 4f electrons of Pm held in the core, as many as Pm³⁺ has", "program": "VASP 6.6.1, with our DFT code for the band gap and the permittivities, and pydefect 0.10.1 for the correction", "known_error": "This sort of defect wasn't checked systematically, but donors' levels deeper than 0.1 eV were 0.3 eV from measured ones on average, and anion vacancies' 0.5 eV; any level at which the 4f shell of Pm gains or loses an electron is missing, and so is any charge that needs one."}, "notes": ["Charges from +2 to 0 were calculated, in a supercell of 48 atoms whose images lie 9.5 Å apart. There, at one mean-value k-point, away from Γ, VASP relaxed nine defect structures with PBEsol, and then, with r²SCAN, the best at each charge that the defect held. A relaxation stops, often at its first step in the second functional, once it is predicted to gain under 4 meV more in the first or 8 meV in the second, and that gain is counted. One that runs out of steps may have up to 50 meV left. The size correction (after Kumagai and Oba) uses a static permittivity of 12.3 to 17.7 by axis.", "Only the nearest neighbours are listed, so longer bonds may be left out.", "The remaining notes are on the crystal's structure and ground state.", "r²SCAN puts Cu's and Ag's filled d levels too high, so such a compound's gap is typically 0.6 to 1.1 eV too narrow, and can close."], "caution": "Some of these results are doubtful; see the notes after them.", "values": {"host_band_gap_eV": 2.52, "stable_charges": null, "transition_levels": [{"charges": "+2/+1", "above_valence_band_eV": null, "below_conduction_band_eV": null}, {"charges": "+1/0", "above_valence_band_eV": null, "below_conduction_band_eV": null}]}, "structure": {"origin_choice": 2, "cell": {"a": 4.245, "c": 9.37}, "sites": [["Ag", "2a", 0.75, 0.25, 0], ["Ba", "2c", 0.25, 0.25, 0.3339], ["S", "2c", 0.25, 0.25, 0.8239], ["F", "2b", 0.75, 0.25, 0.5]], "relaxed_in": "r²SCAN", "starting_structure": "a calculated one from the Materials Project"}, "ground_state": {"method": "r²SCAN", "program": "our DFT code", "energy_above_hull_meV_per_atom": 0, "magnetic_order": "none"}, "notes_on_the_results": {"notes": ["VASP then ran HSE06 on four of the defect's structures and on the perfect cell, with the atoms held. Those are the states that were stable in r²SCAN or might become so, and the hybrid hasn't tested any other charge. The valence-band top is the perfect cell's highest level, moved by r²SCAN's step from its k-point to the true top, and the gap of 2.5 eV is HSE06's by our DFT code.", "As the Fermi level rises through the gap, the defect's charge seems to go from +2 to +1, then 0. (+2/+1) isn't settled: at a charge of +1, the study in r²SCAN, with self-interaction taken out, traps its electron, and the hybrid binds it less than that study does, and by under 0.6 eV if at all, on a structure from that study. Whatever that state's energy, the charges +2 and 0 cross 2.25 eV above the valence-band top and 0.27 eV below the conduction-band bottom. (+1/0) isn't settled: at a charge of +1, the study in r²SCAN, with self-interaction taken out, traps its electron, and the hybrid binds it less than that study does, and by under 0.6 eV if at all, on a structure from that study. The charge of 0 may not be stable at all, since the state at a charge of +1 may lie lower. No negative state was found to be stable in the gap.", "Counting from the valence-band top, the study from r²SCAN's energies, in the same gap, has (+2/+1) at 1.90 eV; (+1/0) unsettled at 2.39 eV. That study's energy at a charge of +1 isn't plain r²SCAN's, whose self-interaction tends to spread a carrier. The trapped electron's energy is taken from its orbital, as calculated in the same structure without that carrier. Not all of that study's levels are settled.", "At a charge of +2, it has 4 S at 2.65 Å and 4 Ag at 3.17 to 3.20 Å, where Ag had 4 S at 2.69 Å and 4 Ag at 3.00 Å. At a charge of 0, it has 4 S at 2.66 to 2.79 Å and 2 Ag at 2.99 to 3.20 Å, where Ag had 4 S at 2.69 Å and 4 Ag at 3.00 Å (of which 2 Ag are now 3.28 to 3.32 Å away), and lies 0.4 Å off the site.", "With self-interaction taken out, the study in r²SCAN traps an electron 0.62 eV from the conduction-band bottom, at a charge of +1. Methods can differ by half an eV or more on such a carrier, even on one structure.", "The 4f electrons of Pm are held in the core, so any band edge, level or trapping that they would bring is left out. No run was made at a negative charge, since the search stops where PBEsol shows no level of the defect's own for more electrons, so such a state isn't ruled out.", "These further numbers aren't settled. A state at a charge of +1 isn't counted, since a carrier is bound less than in r²SCAN with its self-interaction taken out. If it is counted, then by HSE06's own states, at +2, +1 and 0, (+2/+1) lies 0.27 eV below the conduction-band bottom, and (+1/0) lies 0.27 eV below the conduction-band bottom.", "HSE06 often makes so wide a gap too narrow, by a few tenths of an eV or, in the widest, by over 2 eV, so levels may lie further from one edge or both than is given, and one just inside the true gap may be missed."]}, "run_times": {"this_property": ["Our DFT code, r²SCAN single point (8 atoms, 64 k-points): 4 s on 4 vCPUs (Intel Xeon 6975P-C).", "Our DFT code, HSE06 single point (8 atoms, 64 k-points): 10 s on 16 vCPUs (AMD EPYC).", "Our DFT code, r²SCAN single point with band energies (8 atoms, 147 k-points, bands at 4 k-points): 12 s on 4 vCPUs (Intel Xeon Platinum 8259CL).", "Our DFT code, r²SCAN DFPT Γ-point phonons, permittivity and Born charges with their ground state (8 atoms, 100 k-points, further k-points of its own for the field's response): 27 s on 16 vCPUs (AMD EPYC).", "pydefect, finite-size charge corrections, 15 runs: 2 to 7 s each on 4 vCPUs (AMD EPYC), summing to 42 s.", "Its runs, timed or not, include those on the perfect crystal, and the semilocal search for the defect's structures."]}}